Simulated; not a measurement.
{"formula": "CsH2AsO4", "space_group": "Fdd2", "property": "piezoelectric response", "method": {"name": "r²SCAN, from the Berry phases and stresses of strained cells, the Born charges and the vibrations at Γ, at 0 K", "program": "dft", "known_error": "In our tests of r²SCAN on three crystals like wurtzite, d₃₃ was 2 to 20% from the measured one, and a soft crystal's coefficients, or those whose electrons' and atoms' parts largely cancel, can be much further off."}, "notes": ["The H nuclei's zero-point motion is left out, and can change the response greatly where a hydrogen bond is short or a group of atoms turns easily.", "The coefficients are the independent ones of one domain, in Voigt's notation, with x along a and y in the plane of a and b. e is for a held strain, and d for a free crystal. Both change sign in the inverted crystal.", "The remaining notes are on the crystal's structure and ground state.", "The gap in r²SCAN is typically 20 to 30% too narrow, by our tests."], "caution": "Some of these results are doubtful; see the notes after them.", "values": {"largest_longitudinal_e_C_per_m2": 0.04, "largest_longitudinal_d_pC_per_N": 2.7, "largest_shear_d_pC_per_N": null, "size_of_hydrostatic_d_pC_per_N": 1.7, "largest_longitudinal_g_mV_m_per_N": 49.9, "largest_thickness_coupling_k2_percent": 0.1, "largest_shear_thickness_coupling_k2_percent": 0.7, "largest_clamped_film_e31f_C_per_m2": 0.11, "largest_harvesting_figure_GPa": 0.27, "e_C_per_m2": {"e15": 0.02, "e24": 0.02, "e31": 0.1, "e32": 0.06, "e33": -0.04}, "d_pC_per_N": null, "elastic_constants_GPa": {"C11": 30.7, "C12": 26.5, "C13": 13.3, "C22": 31.6, "C23": 13.4, "C33": 42.9, "C44": 6.7, "C55": 7.0, "C66": 29.9}}, "structure": {"cell": {"a": 11.192, "b": 11.605, "c": 7.887}, "sites": [["Cs", "8a", 0, 0, 0], ["H", "16b", 0.0716, 0.2091, 0.634], ["As", "8a", 0, 0, 0.5195], ["O", "16b", 0.0269, 0.3812, 0.1305], ["O", "16b", 0.1191, 0.0266, 0.3842]], "relaxed_in": "r²SCAN", "starting_structure": "a measured one, of the deuterated compound, from the Crystallography Open Database"}, "ground_state": {"method": "r²SCAN", "program": "dft", "energy_above_hull_meV_per_atom": 0, "magnetic_order": "none"}, "notes_on_the_results": {"notes": ["Strain coefficients, for a free crystal, as calculated but too unsure to count: d₁₅ = 2.3, d₂₄ = 3.5, d₃₁ = 5.7, d₃₂ = −1.8 and d₃₃ = −2.2 pC/N.", "The longitudinal e is largest in size along (x, y, z) = (0.87, 0.00, 0.50), at +0.04 C/m². Of that, +0.22 comes from the electrons with the atoms held, and −0.18 from the atoms' shifts, to which the vibration at 739 cm⁻¹ (79% O and 19% As, by kinetic energy) gives −0.16.", "A plate's most nearly longitudinal thickness vibration has a coupling k² of up to 0.1%, with the plate's normal along (x, y, z) = (0.88, 0.00, 0.48). Along it, the static permittivity with the cell held is 6.2, and the stiffness against stretching is 30 GPa. A shear thickness vibration's k² is up to 0.7%, with the normal along (x, y, z) = (0.54, 0.00, 0.84). Its motion is along (x, y, z) = (0.92, 0.00, −0.38), with an e of 0.06 C/m² in size and a stiffness at zero field of 10.1 GPa. The static permittivity along that normal is 5.7.", "In a film that its substrate holds in the plane, the transverse coefficient e₃₁,f, which is the charge on its faces for a stretch in the plane, is up to 0.11 C/m² in size, with the film's normal along c. With that normal, e₃₁,f is +0.11 C/m² for a stretch along (x, y, z) = (1.00, 0.00, 0.00), against +0.08 for one across that. Of the +0.11, +0.16 comes from the electrons with the atoms held, and −0.05 from the atoms' shifts. The harvesting figure e₃₁,f²/ε is up to 0.27 GPa, with the normal along c, where the film's relative permittivity is 5.3.", "The strain coefficients d are too unsure to count one by one, since together they would change by more than a quarter with C₁₁, C₂₂, … C₆₆ each 1 GPa stiffer and the vibrations stiffer by their likely error. Most of that change comes from the vibrations, the lowest of which is at 56 cm⁻¹. So stiffened, the largest shear coefficient would be 5.5 pC/N. The largest longitudinal d is less sensitive, and is 2.7 pC/N in size, with the field along (x, y, z) = (0.86, 0.00, 0.51). A plate's largest voltage coefficient g is less sensitive, and is 49.9 mV m/N in size, with the field along (x, y, z) = (0.85, 0.00, 0.53). The hydrostatic coefficient, which is the polarisation that an equal pressure on all sides gives, is less sensitive, and is 1.7 pC/N in size. For a field along the polar axis, in whichever sense gives the larger result, the least of the three principal strain coefficients is −2.2 pC/N.", "Those oversensitive figures came out as follows: the largest shear coefficient 7.6 pC/N.", "The electrons' and the atoms' parts largely cancel, so e and the figures that follow from it are rough."]}, "run_times": {"this_property": ["r²SCAN DFPT Γ-point phonons, permittivity and Born charges with their ground state (16 atoms, 32 k-points, further k-points of its own for the field's response): 19 s on 16 vCPUs (AMD EPYC).", "r²SCAN single point with Berry-phase polarisation, 7 runs (16 atoms, 4×4×4 k-mesh): 15 to 19 s each on 4 vCPUs (AMD EPYC), summing to 2.1 min.", "Together these used 14 vCPU-minutes."]}}